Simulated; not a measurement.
{"formula": "C16H16N6O8", "space_group": "C2", "property": "orbital make-up of the electronic states", "method": {"name": "r²SCAN+rVV10, with Löwdin's projections of the states", "program": "our DFT code", "known_error": "In our tests on 61 crystals, our DFT code and VASP agreed within 0.05 eV on a centre and 1 point on a share nine times in ten, but another choice of orbitals often changes a share by 10 to 60% of itself, and typically moves a centre by 0.1 eV, or by 0.3 for an early metal's d and 0.7 for a metal's p."}, "notes": ["Our DFT code projects the states on free atoms' orbitals, made orthogonal by Löwdin's method, and our own script averages over energy, so counts and shares are approximate.", "A shell's centre is the mean energy of the middle 80% of its filled states, over all its element's atoms, and its marks are the means around their 10% and 90% points. Its count includes its share of the bonds, so a formally empty shell has one too.", "Energies are from the valence-band top, and states are counted down to −12 eV. A shell may have gaps between its marks, so its centre is a mean and needn't be a level. Weight in a distant band can pull a mark far out, and the centre too.", "The shares of the highest filled and the lowest empty state are means over any states that are degenerate with them. Those within 0.3 eV can differ, since a flatter band nearby can outweigh that state.", "The rest of the states lies in shells that aren't named, such as most elements' outer s, or in no orbital, as between the atoms.", "The remaining notes are on the crystal's structure and ground state.", "In a crystal of molecules, the gap in r²SCAN+rVV10 was typically 35 to 45% narrower than by G₀W₀ in our tests."], "caution": "Some of these results are doubtful; see the notes after them.", "structure": {"cell": {"a": 12.465, "b": 7.516, "c": 10.092, "beta": 114.06}, "sites": [["C", "4c", 0.0164, 0, 0.1943], ["C", "4c", 0.046, 0.9823, 0.9667], ["C", "4c", 0.1021, 0.9304, 0.4269], ["C", "4c", 0.1041, 0.1158, 0.4138], ["C", "4c", 0.1496, 0.8472, 0.5615], ["C", "4c", 0.1521, 0.2261, 0.5343], ["C", "4c", 0.2011, 0.9567, 0.6815], ["C", "4c", 0.2022, 0.1427, 0.6683], ["H", "4c", 0.0256, 0.7332, 0.2575], ["H", "4c", 0.0324, 0.2794, 0.2243], ["H", "4c", 0.1025, 0.0994, 0.0071], ["H", "4c", 0.1466, 0.7045, 0.5734], ["H", "4c", 0.1514, 0.3694, 0.5233], ["H", "4c", 0.19, 0.8467, 0.0133], ["H", "4c", 0.2405, 0.8973, 0.7885], ["H", "4c", 0.2443, 0.2221, 0.7653], ["O", "4c", 0.0119, 0.5042, 0.7774], ["O", "4c", 0.1093, 0.8232, 0.0031], ["O", "4c", 0.1605, 0.3719, 0.9438], ["O", "4c", 0.1901, 0.5831, 0.8158], ["N", "4c", 0.047, 0.8645, 0.2872], ["N", "4c", 0.0509, 0.1526, 0.267], ["N", "4c", 0.1224, 0.4884, 0.8461]], "relaxed_in": "r²SCAN+rVV10", "starting_structure": "a measured one from the Crystallography Open Database"}, "values": {"filled_shells": {"C 2p": {"electrons_per_atom": 2.7, "centre_eV": -4.89, "lower_mark_eV": -9.5, "upper_mark_eV": -0.6}, "H 1s": {"electrons_per_atom": 0.6, "centre_eV": -6.29, "lower_mark_eV": -10.7, "upper_mark_eV": -3.0}, "O 2p": {"electrons_per_atom": 4.6, "centre_eV": -3.33, "lower_mark_eV": -8.4, "upper_mark_eV": -0.7}, "N 2p": {"electrons_per_atom": 3.0, "centre_eV": -6.79, "lower_mark_eV": -10.9, "upper_mark_eV": -2.3}}, "shares_within_0.3_eV_of_the_valence_band_top_percent": {"C 2p": 67, "O 2p": 24, "N 2p": 7, "the rest": 1}, "shares_within_0.3_eV_of_the_conduction_band_bottom_percent": {"C 2p": 72, "N 2p": 19, "O 2p": 3, "H 1s": 2, "the rest": 5}, "shares_of_the_highest_filled_state_percent": {"C 2p": 91, "N 2p": 4, "O 2p": 4}, "shares_of_the_lowest_empty_state_percent": {"C 2p": 74, "N 2p": 18, "H 1s": 2, "O 2p": 1, "the rest": 5}}, "ground_state": {"method": "r²SCAN+rVV10", "program": "our DFT code", "energy_above_hull_meV_per_atom": 350, "magnetic_order": "none"}, "notes_on_the_results": {"notes": ["What a shell has below the lowest energy that is counted, as in the 2s bands of N, O and F, is left out, so its count can be short. That limit may run through a band here, so the marks and centres of H 1s and N 2p may depend on it.", "The remaining notes are on the crystal's structure and ground state.", "Its volume ends 7% smaller than in the measured structure from which it began. The calculation leaves out thermal and zero-point expansion."]}, "run_times": {"this_property": ["Our DFT code, r²SCAN+rVV10 single point with density of states (46 atoms, 48 k-points, 486-point k-mesh for the density of states): 3.7 min on 16 vCPUs (Intel Xeon)."]}}